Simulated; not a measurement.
{"material": "amorphous SiO₂/largely crystalline HfO₂ with an oxide layer of Tm, at 10.9×10¹⁴ cations/cm²", "family": "thinner and thicker dipole layers between amorphous silica and largely crystalline hafnia", "design": {"dopant": "Tm", "codopant": null, "share": 50, "cations": 12}, "added_cations_1e14_per_cm2": {"Tm": 10.88}, "method": "Learned potentials made this structure. NEP89 quenched the two films, and PET-MAD relaxed them, and then, with every mass set to 25 u, melted the middle of the stack at 5000 K, held it at 3200 K for 4.5 ps, cooled it to 1400 K in 9 ps and then to 100 K, and relaxed it. r²SCAN in our DFT code at 500 eV (PAW, Γ point, dipole correction) then relaxed it for up to 12 steps, towards 0.12 eV/Å. Atoms tagged 0 stayed where the potentials put them, and those tagged 2 moved as one body. The undoped stacks' and crystalline oxides' values were calculated beforehand in our DFT code, with the same PAW files. A threshold shift is the vacuum step of a blank, which is the same stack with a layer of HfO₂, less this stack's. The learned potential is poor for open 4f shells, so it melted Lu in place of Tm, and only the DFT relaxation tells the two apart. There Tm is trivalent, with its 4f electrons held in the core, so their levels are left out of the gap. The blank's layer has as many cations as this one. What HSE06 adds to the blank is taken from a blank with eight. No cell was tested for whether bonds still join the silica to the hafnia.", "check_against_measurements": "At this dose the method failed its check. With La, Al and Y, mean shifts from the blank were 0.37 V off, where predicting no shift gives 0.29, though the three came out in the measured order. From the stack with no layer, which wasn't the check's zero, they were 0.20 V off. The measured values were interpolated or scaled from other doses, and the other elements and quantities are unchecked at this one. No measured shift was compared for Tm.", "limits": "There is no silicon channel, gate metal or fixed charge, and the layer was put at the interface by hand. The potentials have no explicit long-range electrostatics. PET-MAD's energies favour large dipoles more than r²SCAN's do, so it probably exaggerates differences between layers. The slab's free faces can set its gap. The melt's height is fixed by an assumed volume for each oxide, which the added thickness mostly repeats.", "note": "This is one small glass. Its step scatters from glass to glass by 0.6 to 1.2 V, depending on the layer, so only the mean of many is a prediction. A state's shares are as our DFT code divides it among the atoms, and another division would give other shares.", "caution": "Some of these results are doubtful; see the notes after them.", "zero_of_the_shifts": "The blank only adds HfO₂ to HfO₂, which should shift nothing, yet its vacuum step lies 0.41 ± 0.05 V from that of the stack with no layer, for an unknown cause. So the zero of these shifts is unsure by about that much, and those from the blank were mostly more negative than the measured ones. This layer's mean shift is negative from the blank and positive from the stack with no layer, so the calculation doesn't show which way it moves a threshold.", "threshold_shift_of_all_cells_V": {"mean": -0.392, "standard_error": 0.08, "cells": 128, "mean_from_the_stack_with_no_layer": 0.018}, "r2SCAN": {"vacuum_step_hafnia_less_silica_eV": -2.326, "slab_gap_eV": 3.322, "highest_filled_state_shares": {"O": 0.95, "Si": 0.03, "Hf": 0.01, "Tm": 0.02}, "lowest_empty_state_shares": {"O": 0.39, "Si": 0.0, "Hf": 0.61, "Tm": 0.0}, "threshold_shift_V": 0.973, "largest_force_left_eV_per_angstrom": 0.093, "dopants": {"Tm": {"effective_coordination_number": 5.26, "oxygen_bond_angstrom": 2.198, "share_of_its_oxygens_on_Si": 0.45, "share_of_its_oxygens_on_Hf": 0.57}}, "Si_O_Si_bridges": 39, "oxygens_on_one_Si": 18, "O_O_bonds": 0}, "structure_from_the_learned_potentials": {"cell_angstrom": [10.5, 10.5, 31.0], "elements": "O O O O Si Si O Si Si Si Si O O Si O O O O Si O O O Si O O O Si Si O Si Si Si Si O O O O Si O O O Si O Si O O O O Si O O O O O O Si Si O Si O O O O O Si O O O O Si O O Hf O O O O O O O O O O O O O O Hf O Hf O Hf O O Hf O O O O O Hf Hf O Hf O O O O O Hf O Hf Hf Hf O Hf O Hf O Hf O O O O O O Hf Hf Hf O Hf O O O Hf Hf Hf O O O O Hf Hf O O Tm Tm O O Tm O Tm O O O O Tm O O O O Tm Tm Tm O Tm Tm O Tm Tm O O O O", "tags": "111001101011111101001001001001000101011101111011100000110100111010100101112111121122211222112212121121212222222112221212121211122212112121121112111111111111111111111111111111", "positions_angstrom": [[2.189, 2.066, 13.08], [1.676, 8.49, 11.568], [9.718, 2.529, 17.204], [1.158, 9.436, 7.559], [10.282, 9.322, 8.365], [5.436, 6.057, 15.357], [5.759, 0.012, 15.62], [3.871, 9.848, 6.873], [1.815, 1.673, 11.604], [7.702, 5.45, 6.824], [3.886, 0.186, 9.741], [7.953, 6.181, 12.987], [1.476, 5.772, 11.234], [6.451, 6.406, 12.52], [1.501, 9.304, 17.766], [8.914, 8.36, 15.176], [6.388, 6.367, 6.625], [1.611, 3.018, 10.7], [8.786, 3.986, 9.218], [4.925, 8.612, 6.703], [10.226, 4.488, 9.69], [4.45, 1.598, 9.194], [5.206, 7.167, 7.386], [1.008, 8.379, 15.317], [5.641, 7.363, 8.951], [8.546, 9.056, 5.785], [2.434, 7.037, 11.714], [4.771, 2.083, 7.681], [7.656, 3.997, 6.09], [1.271, 4.538, 10.193], [1.164, 9.407, 5.947], [3.706, 4.853, 8.281], [9.131, 0.048, 6.188], [4.935, 4.592, 9.397], [3.899, 6.18, 7.346], [5.386, 2.663, 11.315], [9.299, 10.493, 7.818], [5.939, 3.98, 10.601], [10.064, 8.986, 12.87], [8.105, 1.029, 16.065], [9.624, 7.906, 7.904], [0.39, 9.453, 11.516], [3.726, 7.272, 10.73], [10.143, 8.062, 14.238], [5.002, 9.686, 10.446], [0.422, 7.996, 5.539], [2.757, 0.61, 10.794], [6.234, 7.722, 11.554], [5.143, 7.986, 10.394], [3.931, 3.467, 7.449], [6.352, 2.299, 7.549], [4.395, 0.877, 6.638], [0.125, 0.099, 5.481], [2.744, 9.601, 5.688], [7.982, 0.567, 11.449], [1.718, 9.607, 16.178], [9.46, 7.758, 6.269], [8.272, 3.709, 15.435], [7.792, 2.586, 6.895], [8.871, 6.288, 6.049], [1.406, 4.316, 15.494], [0.903, 0.492, 16.04], [7.552, 3.665, 10.265], [8.246, 1.367, 5.906], [4.335, 0.178, 14.879], [8.867, 2.793, 8.107], [5.887, 5.159, 11.701], [2.251, 5.004, 8.98], [7.91, 5.144, 8.43], [9.038, 2.293, 15.741], [3.472, 9.816, 8.461], [10.357, 9.344, 9.985], [1.95, 2.497, 19.931], [3.503, 7.528, 19.65], [1.521, 9.474, 25.516], [5.692, 5.792, 21.554], [3.984, 1.747, 15.317], [8.469, 2.427, 21.806], [3.157, 4.253, 19.821], [6.764, 5.976, 25.518], [3.14, 6.034, 21.808], [5.669, 2.853, 20.97], [1.836, 7.724, 23.699], [9.579, 9.479, 25.466], [9.575, 5.983, 25.473], [5.703, 4.471, 15.625], [0.51, 2.494, 21.452], [5.616, 0.726, 25.087], [4.366, 4.233, 23.506], [8.208, 5.98, 23.997], [3.675, 9.482, 21.701], [4.539, 7.59, 21.413], [4.366, 0.726, 23.501], [7.091, 4.228, 23.703], [7.258, 6.19, 20.321], [7.09, 0.728, 23.702], [0.47, 5.942, 21.516], [4.322, 5.986, 25.464], [6.774, 2.82, 17.904], [0.593, 4.269, 19.675], [5.62, 4.228, 25.09], [4.609, 0.929, 21.325], [7.09, 7.728, 23.705], [4.368, 4.267, 21.428], [1.839, 0.726, 23.699], [9.618, 0.728, 23.512], [9.578, 2.478, 25.468], [6.764, 9.478, 25.519], [1.836, 4.23, 23.693], [2.954, 9.476, 23.983], [4.323, 9.479, 25.456], [9.886, 0.722, 21.406], [8.988, 1.617, 12.685], [0.373, 0.726, 25.094], [9.617, 4.23, 23.514], [5.615, 7.727, 25.091], [7.204, 1.859, 13.665], [0.374, 4.227, 25.094], [8.565, 9.511, 21.727], [0.371, 7.725, 25.097], [0.638, 9.514, 21.669], [1.52, 5.973, 25.517], [1.563, 2.347, 17.991], [1.52, 2.48, 25.51], [10.079, 2.083, 14.534], [3.249, 2.507, 21.864], [7.271, 2.396, 19.781], [2.956, 5.978, 23.985], [8.206, 9.478, 23.995], [4.323, 2.478, 25.455], [9.773, 4.202, 21.349], [6.764, 2.477, 25.514], [6.26, 0.557, 20.294], [3.322, 0.895, 19.847], [8.208, 2.477, 23.993], [9.979, 7.802, 21.442], [2.955, 2.479, 23.981], [6.213, 8.021, 20.483], [8.221, 4.3, 19.921], [9.618, 7.725, 23.513], [8.504, 5.996, 21.927], [1.868, 5.97, 19.956], [10.404, 0.726, 17.935], [4.365, 7.726, 23.503], [2.803, 6.726, 13.224], [5.046, 7.38, 17.915], [2.132, 9.477, 20.01], [3.218, 9.705, 15.626], [6.124, 5.762, 18.732], [7.476, 9.446, 16.228], [9.462, 3.411, 12.228], [6.174, 2.27, 15.605], [9.2, 9.553, 17.822], [6.351, 8.995, 17.956], [0.052, 6.51, 14.044], [0.746, 0.633, 19.744], [6.016, 0.885, 12.089], [0.799, 7.762, 19.834], [6.552, 6.813, 16.295], [5.522, 6.588, 13.849], [1.518, 6.176, 17.913], [1.879, 2.294, 15.082], [10.222, 7.572, 17.934], [2.099, 6.306, 15.072], [8.748, 7.537, 19.741], [7.575, 9.503, 19.587], [9.258, 4.818, 13.702], [4.522, 10.478, 13.325], [7.377, 4.861, 17.199], [0.501, 4.323, 17.476], [8.806, 1.013, 19.555], [9.332, 5.707, 17.379], [4.031, 6.558, 16.075], [0.465, 0.625, 11.784]]}, "structure_after_r2SCAN": {"cell_angstrom": [10.5, 10.5, 31.0], "elements": "O O O O Si Si O Si Si Si Si O O Si O O O O Si O O O Si O O O Si Si O Si Si Si Si O O O O Si O O O Si O Si O O O O Si O O O O O O Si Si O Si O O O O O Si O O O O Si O O Hf O O O O O O O O O O O O O O Hf O Hf O Hf O O Hf O O O O O Hf Hf O Hf O O O O O Hf O Hf Hf Hf O Hf O Hf O Hf O O O O O O Hf Hf Hf O Hf O O O Hf Hf Hf O O O O Hf Hf O O Tm Tm O O Tm O Tm O O O O Tm O O O O Tm Tm Tm O Tm Tm O Tm Tm O O O O", "tags": "111001101011111101001001001001000101011101111011100000110100111010100101112111121122211222112212121121212222222112221212121211122212112121121112111111111111111111111111111111", "positions_angstrom": [[2.403, 2.165, 12.954], [1.677, 8.468, 11.598], [10.162, 2.79, 17.073], [1.158, 9.436, 7.559], [10.282, 9.322, 8.365], [5.752, 6.291, 15.306], [6.094, 0.27, 15.626], [3.871, 9.848, 6.873], [1.919, 1.71, 11.532], [7.702, 5.45, 6.824], [3.925, 0.174, 9.723], [8.167, 6.276, 12.84], [1.506, 5.759, 11.26], [6.64, 6.491, 12.424], [1.884, 9.671, 17.739], [9.324, 8.517, 15.4], [6.388, 6.367, 6.625], [1.627, 3.012, 10.609], [8.786, 3.986, 9.218], [4.925, 8.612, 6.703], [10.234, 4.532, 9.637], [4.45, 1.598, 9.194], [5.206, 7.167, 7.386], [1.364, 8.647, 15.304], [5.641, 7.363, 8.951], [8.546, 9.056, 5.785], [2.494, 7.042, 11.693], [4.771, 2.083, 7.681], [7.656, 3.997, 6.09], [1.266, 4.545, 10.175], [1.164, 9.407, 5.947], [3.706, 4.853, 8.281], [9.131, 0.048, 6.188], [4.944, 4.63, 9.393], [3.899, 6.18, 7.346], [5.37, 2.745, 11.308], [9.299, 10.493, 7.818], [5.956, 4.037, 10.585], [10.197, 9.171, 12.968], [8.402, 1.367, 15.94], [9.624, 7.906, 7.904], [0.455, 9.517, 11.518], [3.758, 7.322, 10.696], [10.447, 8.271, 14.321], [5.068, 9.71, 10.413], [0.422, 7.996, 5.539], [2.806, 0.571, 10.788], [6.347, 7.791, 11.474], [5.19, 8.017, 10.373], [3.931, 3.467, 7.449], [6.352, 2.299, 7.549], [4.395, 0.877, 6.638], [0.125, 0.099, 5.481], [2.744, 9.601, 5.688], [8.182, 0.651, 11.428], [2.096, 9.883, 16.139], [9.46, 7.758, 6.269], [8.634, 3.996, 15.338], [7.792, 2.586, 6.895], [8.871, 6.288, 6.049], [1.741, 4.564, 15.458], [1.309, 0.775, 15.953], [7.559, 3.649, 10.261], [8.246, 1.367, 5.906], [4.682, 0.363, 14.854], [8.867, 2.793, 8.107], [6.008, 5.239, 11.664], [2.251, 5.004, 8.98], [7.91, 5.144, 8.43], [9.399, 2.586, 15.655], [3.472, 9.816, 8.461], [10.401, 9.381, 9.996], [2.474, 2.86, 19.883], [4.026, 7.896, 19.601], [2.125, 9.863, 25.474], [6.234, 6.151, 21.501], [4.287, 1.94, 15.19], [9.043, 2.803, 21.793], [3.676, 4.623, 19.762], [7.367, 6.365, 25.477], [3.688, 6.408, 21.765], [6.187, 3.232, 20.905], [2.439, 8.113, 23.658], [10.182, 9.868, 25.425], [10.179, 6.372, 25.432], [6.047, 4.722, 15.616], [1.076, 2.866, 21.431], [6.22, 1.115, 25.046], [4.97, 4.622, 23.464], [8.812, 6.368, 23.955], [4.224, 9.86, 21.656], [5.088, 7.961, 21.368], [4.969, 1.115, 23.46], [7.695, 4.617, 23.662], [7.792, 6.554, 20.272], [7.694, 1.116, 23.661], [1.033, 6.313, 21.466], [4.925, 6.375, 25.423], [7.268, 3.183, 17.905], [1.103, 4.624, 19.642], [6.224, 4.616, 25.049], [5.144, 1.318, 21.267], [7.694, 8.117, 23.664], [4.895, 4.648, 21.372], [2.443, 1.115, 23.657], [10.222, 1.116, 23.471], [10.181, 2.866, 25.426], [7.368, 9.867, 25.477], [2.44, 4.619, 23.652], [3.557, 9.864, 23.941], [4.926, 9.868, 25.414], [10.444, 1.1, 21.369], [9.156, 1.773, 12.621], [0.977, 1.114, 25.052], [10.221, 4.619, 23.472], [6.219, 8.116, 25.05], [7.36, 2.067, 13.541], [0.978, 4.615, 25.053], [9.128, 9.894, 21.689], [0.975, 8.114, 25.056], [1.199, 9.868, 21.638], [2.124, 6.361, 25.476], [1.988, 2.683, 17.969], [2.124, 2.868, 25.469], [10.381, 2.33, 14.407], [3.799, 2.892, 21.828], [7.798, 2.773, 19.743], [3.56, 6.366, 23.944], [8.81, 9.867, 23.954], [4.927, 2.867, 25.414], [10.32, 4.574, 21.313], [7.368, 2.866, 25.473], [6.804, 0.932, 20.274], [3.864, 1.278, 19.79], [8.812, 2.866, 23.952], [10.526, 8.168, 21.385], [3.559, 2.868, 23.939], [6.796, 8.406, 20.555], [8.744, 4.66, 19.924], [10.222, 8.113, 23.471], [9.067, 6.394, 21.882], [2.371, 6.334, 19.872], [10.905, 1.059, 17.925], [4.969, 8.115, 23.462], [2.997, 6.735, 13.163], [5.478, 7.714, 17.823], [2.662, 9.832, 19.971], [3.621, 9.876, 15.669], [6.629, 6.163, 18.696], [7.874, 9.785, 16.225], [9.647, 3.534, 12.081], [6.487, 2.542, 15.474], [9.623, 9.952, 17.798], [6.826, 9.292, 17.969], [0.338, 6.733, 14.087], [1.285, 0.986, 19.73], [6.18, 0.975, 11.966], [1.311, 8.125, 19.768], [6.89, 7.087, 16.188], [5.766, 6.73, 13.777], [1.933, 6.504, 17.83], [2.184, 2.551, 14.938], [10.616, 7.913, 17.857], [2.428, 6.541, 15.091], [9.274, 7.906, 19.691], [8.103, 9.871, 19.573], [9.604, 5.014, 13.525], [4.832, 10.523, 13.324], [7.778, 5.194, 17.105], [0.888, 4.623, 17.448], [9.356, 1.408, 19.529], [9.734, 6.018, 17.378], [4.38, 6.799, 16.054], [0.572, 0.693, 11.772]]}, "notes_on_the_results": {"known_limit": "Where our DFT code holds a lanthanide's 4f shell in the core, it uses pslibrary's PAW files with an added f projector. That projector was set by agreement with VASP, so a repeat in VASP isn't wholly independent. "}, "run_times": ["melt and quench of 2 cells with the learned potential PET-MAD, 64 runs (174 atoms): 3,238 to 5,021 s each on 4 vCPUs (AMD EPYC).", "r²SCAN relaxation in our DFT code, 128 runs (174 atoms): 156 to 1,093 s each on 16 vCPUs (AMD EPYC, Intel Xeon).", "HSE06 single point in our DFT code, 4 runs (174 atoms): 609 to 1,750 s each on 16 vCPUs (AMD EPYC, Intel Xeon)."]}